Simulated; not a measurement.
{"formula": "C14H10F2N2O2", "space_group": "P2_1/c", "property": "Bader charges", "method": {"name": "r²SCAN+rVV10, with Bader's analysis of the density", "program": "our DFT code", "known_error": "In our tests on over 100 crystals, our DFT code's and VASP's mean charges of an element differed by 0.01 e in the median, and by about 0.3 e at most, in perchlorates, where our DFT code's match a calculation with all the electrons."}, "notes": ["Sites are numbered by element in the order of the structure's list, and are given only where an element's atoms differ by 0.05 e or more.", "A Bader charge is not an oxidation state: in a salt it's usually smaller, and in an alloy it also counts how the atoms share the space.", "Our own script averages the atoms' charges, and gives any maximum of the density on a bond between two like atoms of a non-metal or metalloid to those atoms.", "The remaining notes are on the crystal's structure and ground state.", "In a crystal of molecules, the gap in r²SCAN+rVV10 was typically 35 to 45% narrower than by G₀W₀ in our tests."], "values": {"mean_charges_e": {"C": 0.28, "H": 0.17, "O": -1.24, "N": -0.89, "F": -0.69}, "charges_of_unlike_sites_e": {"C1": 0.0, "C2": -0.01, "C3": -0.02, "C4": 1.52, "C5": -0.02, "C6": 0.47, "C7": 0.02, "H1": 0.06, "H2": 0.06, "H3": 0.54, "H4": 0.12, "H5": 0.08}, "mean_basin_volumes_Å3": {"C": 9.9, "H": 5.5, "O": 16.9, "N": 11.7, "F": 15.6}}, "structure": {"cell": {"a": 4.739, "b": 6.78, "c": 17.661, "beta": 92.9}, "sites": [["C", "4e", 0.0336, 0.1305, 0.4039], ["C", "4e", 0.1012, 0.704, 0.8594], ["C", "4e", 0.1242, 0.1815, 0.6934], ["C", "4e", 0.1392, 0.2117, 0.9561], ["C", "4e", 0.1792, 0.5492, 0.9072], ["C", "4e", 0.1893, 0.6481, 0.1503], ["C", "4e", 0.2697, 0.4961, 0.1988], ["H", "4e", 0.1848, 0.1986, 0.2314], ["H", "4e", 0.2179, 0.6586, 0.3632], ["H", "4e", 0.2603, 0.5838, 0.5332], ["H", "4e", 0.3555, 0.5652, 0.9481], ["H", "4e", 0.4428, 0.5177, 0.2402], ["O", "4e", 0.3871, 0.2085, 0.9817], ["N", "4e", 0.0457, 0.571, 0.5254], ["F", "4e", 0.3282, 0.6786, 0.6588]], "relaxed_in": "r²SCAN+rVV10", "starting_structure": "a measured one from the Crystallography Open Database"}, "ground_state": {"method": "r²SCAN+rVV10", "program": "our DFT code", "energy_above_hull_meV_per_atom": 300, "magnetic_order": "none"}, "notes_on_the_results": {"notes": ["The remaining notes are on the crystal's structure and ground state.", "Its volume ends 7% smaller than in the measured structure from which it began. The calculation leaves out thermal and zero-point expansion."]}, "run_times": {"this_property": ["Our DFT code, r²SCAN+rVV10 single point with Bader charges (60 atoms, 72 k-points): 32 s on 16 vCPUs (Intel Xeon)."]}}